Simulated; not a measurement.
{"formula": "Fe7Co", "space_group": "Immm", "property": "magnetic moments under pressure", "method": {"name": "r²SCAN, from cells of slightly less and more volume with the shape and atoms relaxed, at 0 K", "program": "dft", "known_error": "In our tests of r²SCAN on three strongly magnetic metals, the net moment's fall with pressure was within 12% of the measured one in two of them, but three times too small in YFe₂, and in 29 crystals whose d ln m/d ln V was 1 or more, another meta-GGA found no magnetic order in half, and typically differed by a factor of two in the rest."}, "notes": ["The remaining notes are on the crystal's structure and ground state.", "r²SCAN puts the magnetic metals Cr, Fe and Co too low in energy beside many of their compounds, so one that has been made can seem unstable, most of all where that element is among its competing phases.", "r²SCAN can give a metal moments that are too large, or that the real one lacks, and can choose the wrong order."], "values": {"log_moment_slope_with_log_volume": 0.51, "hydrostatic_bulk_modulus_GPa": 185}, "structure": {"cell": {"a": 2.846, "b": 4.043, "c": 16.128}, "sites": [["Fe", "2a", 0, 0, 0], ["Fe", "4i", 0, 0, 0.2501], ["Fe", "4j", 0.5, 0, 0.1258], ["Fe", "4j", 0.5, 0, 0.3768], ["Co", "2c", 0.5, 0.5, 0]], "relaxed_in": "r²SCAN", "starting_structure": "a calculated one from the Alexandria database"}, "ground_state": {"method": "r²SCAN", "program": "dft", "energy_above_hull_meV_per_atom": 3, "magnetic_order": "ferromagnetic"}, "notes_on_the_results": {"notes": ["With 2% less and more volume (steps of 0.02 in ln V), and the shape and atoms relaxed, in the same magnetic order, the pressure changes by +3.85 and −3.53 GPa, which is a bulk modulus of 185 GPa. Each 1% of volume changes a by 0.29%, b by 0.35% and c by 0.37%.", "The integral of the spin density's size, which is 2.86 μB per atom, changes by −1.05% when squeezed and by +1.01% when stretched, so d ln m/d ln V is 0.51. The net moment changes by −0.163 and +0.157 μB per formula unit."]}, "run_times": {"this_property": ["r²SCAN relaxation in a fixed cell, 8 runs (8 atoms, 960 k-points, spin-polarised, 3 steps): 23 to 27 s each on 16 vCPUs (AMD EPYC), summing to 3.3 min."]}}